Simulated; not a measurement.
{"formula": "Ac2O3", "space_group": "P-3m1", "property": "Seebeck coefficient against doping and temperature", "of": {"carriers": "holes"}, "method": {"name": "Boltzmann equation at a constant relaxation time, on HSE06's bands with spin–orbit coupling, as our own script fitted them to its levels and r²SCAN's", "program": "The DFT code and BoltzTraP2 26.3.1", "known_error": "In our only tests with gaps over 1 eV in r²SCAN, on three oxides and TiCoSb, whose gaps reach 2.2 eV, it fell short of all 14 measured coefficients, typically by a third."}, "notes": ["BoltzTraP2 interpolated the bands from 230 k-points that symmetry leaves distinct, and misses further points near the edges by about 1 meV.", "Each mass is that of one parabolic band with as many holes and the same conductivity or Seebeck coefficient.", "The values without an axis are for grains of all orientations side by side.", "While one sign of carrier conducts, the coefficient depends on how the relaxation time changes with energy, and not on its length. The second set of values has scattering in proportion to the density of states, which in doped crystals missed measurements by more, nearly always falling short, and sometimes had the wrong sign.", "Doping only moves the Fermi level in the static crystal's bands, which is crude at 10²¹ per cm³. Phonon drag and polarons are left out, and whether the crystal can be so doped or so heated isn't calculated.", "The remaining notes are on the crystal's structure and ground state.", "The gap in r²SCAN is typically 20 to 30% too narrow, by our tests.", "With spin–orbit coupling a gap in r²SCAN is usually too narrow, so it needn't be nearer the real one than the gap without."], "caution": "Some of these results are doubtful; see the notes after them.", "structure": {"cell": {"a": 4.095, "c": 6.315}, "sites": [["Ac", "2d", "1/3", "2/3", 0.2453], ["O", "1a", 0, 0, 0], ["O", "2d", "1/3", "2/3", 0.6445]], "relaxed_in": "r²SCAN", "starting_structure": "a measured one from the Crystallography Open Database"}, "values": {"net_doping_per_cm3": [1e+18, 1e+19, 1e+20, 1e+21], "seebeck_coefficient_microvolt_per_K": {"300 K": [740, 542, 345, 157], "600 K": [810, 612, 414, 218], "900 K": [845, 647, 448, 251]}, "seebeck_coefficient_with_scattering_by_density_of_states_microvolt_per_K": {"300 K": [681, 483, 288, 124], "600 K": [779, 580, 383, 193], "900 K": [820, 621, 423, 227]}, "seebeck_coefficient_by_axis_microvolt_per_K": {"a": {"300 K": [737, 538, 342, 155], "600 K": [810, 612, 414, 218], "900 K": [845, 647, 448, 251]}, "c": {"300 K": [748, 550, 353, 162], "600 K": [810, 612, 413, 216], "900 K": [845, 647, 448, 251]}}, "conductivity_over_relaxation_time_1e18_per_ohm_m_s": {"300 K": [0.014, 0.14, 1.3, 12], "600 K": [0.01, 0.1, 1.0, 9.5], "900 K": [0.0082, 0.082, 0.81, 7.8]}, "conductivity_over_relaxation_time_by_axis_1e18_per_ohm_m_s": {"a": {"300 K": [0.014, 0.14, 1.4, 12], "600 K": [0.01, 0.1, 1.0, 9.6], "900 K": [0.0082, 0.082, 0.82, 7.8]}, "c": {"300 K": [0.013, 0.13, 1.3, 12], "600 K": [0.0099, 0.099, 0.99, 9.3], "900 K": [0.008, 0.08, 0.79, 7.6]}}, "fermi_level_below_the_valence_band_top_eV": {"300 K": [-0.16, -0.1, -0.04, 0.03], "600 K": [-0.38, -0.26, -0.14, -0.01], "900 K": [-0.62, -0.44, -0.26, -0.07]}, "conductivity_mass_in_electron_masses": {"300 K": [2.1, 2.1, 2.1, 2.3], "600 K": [2.8, 2.8, 2.8, 3.0], "900 K": [3.5, 3.5, 3.5, 3.6]}, "seebeck_mass_in_electron_masses": {"300 K": [6.8, 6.8, 6.8, 6.5], "600 K": [5.8, 5.8, 5.8, 5.6], "900 K": [5.1, 5.1, 5.1, 4.9]}, "highest_power_factor_over_relaxation_time_1e10_W_per_m_K2_s": {"300 K": 30, "600 K": 45, "900 K": 49}, "doping_at_that_power_factor_per_cm3": {"300 K": 8e+20, "600 K": 1e+21, "900 K": 1e+21}, "seebeck_coefficient_at_that_power_factor_microvolt_per_K": {"300 K": 172, "600 K": 218, "900 K": 251}, "gap_of_these_bands_eV": 4.8}, "ground_state": {"method": "r²SCAN", "program": "dft", "energy_above_hull_meV_per_atom": 0, "magnetic_order": "none"}, "notes_on_the_results": {"notes": ["The bands are r²SCAN's, corrected by a fit to HSE06's own levels at 57 k-points. Near the edges the fit misses a point that is left out of it by about 2 meV, on average.", "The bands have a gap of 4.80 eV, against a gap of 3.97 eV in r²SCAN with spin–orbit coupling. HSE06 places f bands only roughly, so these results would be unreliable if the narrow f bands of Ac lay near a band edge, which this calculation doesn't tell.", "Within 0.3 eV of their top, the valence bands have maxima at a point near k = (0.27, 0.26, 0.5) (6 valleys), at L (3 valleys, 0.02 eV lower), at K (2 valleys, 0.05 eV lower) and at a point near k = (0.4, 0.2, 0.5) (6 valleys, 0.14 eV lower). Here k is in the reciprocal axes of the conventional cell. Valleys with a barrier of under 15 meV between them count as one.", "The highest power factor is sought among the dopings of 10¹⁷ to 10²¹ per cm³ that give the coefficient the carriers' own sign, and leave the Fermi level within 0.5 eV of the gap. At 600 and 900 K it is still rising at one of those limits."]}, "run_times": {"this_property": ["r²SCAN+SOC single point with band energies, 4 runs (5 atoms, 144 k-points): from 24 s (bands at 12 k-points) to 44 s (bands at 54 k-points) on 4 vCPUs (AMD EPYC), summing to 2.0 min.", "r²SCAN+SOC single point with band energies (5 atoms, 144 k-points, bands at 185 k-points): 36 s on 16 vCPUs (AMD EPYC).", "Gaussian-process model of a hybrid's correction to the bands, 3 runs: 1 to 2 s each on 4 vCPUs (AMD EPYC), summing to 4 s.", "HSE06+SOC single point with band energies, 2 runs (5 atoms, 75 k-points, light settings): 24 min (bands at 20 k-points) and 29 min (bands at 25 k-points) on 32 vCPUs (AMD EPYC).", "BoltzTraP2, band interpolation and Boltzmann transport (5 atoms, 6 bands, 230 irreducible k-points): 9 s on 4 vCPUs (AMD EPYC).", "BoltzTraP2, band interpolation and search for valleys (5 atoms, 6 bands, 230 irreducible k-points): 4 s on 4 vCPUs (AMD EPYC).", "Together these used 29 vCPU-hours."]}}